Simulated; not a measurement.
{"formula": "Ga8Ge", "space_group": "Fmmm", "property": "plasma frequency and Fermi velocity", "method": {"name": "r²SCAN", "program": "The DFT code and BoltzTraP2 26.3.1", "known_error": "In our tests on 28 metals, its plasma frequencies missed the measured ones by 13% in the median and were mostly too high, most of all in the magnets Fe and FeSn, at 1.7 and 2.6 times the measured."}, "notes": ["The sums over the Fermi surface are at 300 K, without spin–orbit coupling. The plasma frequency is Drude's, unscreened. All electrons are taken to have one mean free path λ, which isn't calculated. Correlations that make electrons heavier are left out."], "caution": "Some of these results are doubtful; see the notes after them.", "structure": {"cell": {"a": 2.788, "b": 15.005, "c": 15.614}, "sites": [["Ga", "8h", 0, 0.3342, 0], ["Ga", "8i", 0, 0, 0.1691], ["Ga", "16m", 0, 0.1666, 0.3289], ["Ge", "4a", 0, 0, 0]], "relaxed_in": "r²SCAN", "starting_structure": "a calculated one from the Alexandria database"}, "values": {"plasma_frequency_eV": 9.24, "rms_fermi_velocity_1e5_m_per_s": 12.6, "resistivity_times_mean_free_path_1e-16_ohm_m2": 7.7, "lowest_plasma_frequency_eV": 8.73, "highest_plasma_frequency_eV": 9.64, "resistivity_times_mean_free_path_along_best_axis_1e-16_ohm_m2": 7.03, "resistivity_times_mean_free_path_along_worst_axis_1e-16_ohm_m2": 8.48}, "ground_state": {"method": "r²SCAN", "program": "dft", "energy_above_hull_meV_per_atom": 136, "magnetic_order": "none"}, "notes_on_the_results": {"notes": ["The plasma frequency is 9.64 eV along a, 9.33 along b and 8.73 along c, with a root mean square of 9.24.", "The resistivity times λ is 7.03 × 10⁻¹⁶ Ω m² along a, 7.74 along b and 8.48 along c, with a harmonic mean of 7.70.", "These figures aren't quite converged: between the two densest k-meshes that were used, the lowest, the middle and the highest plasma frequency differ by 0.48, 0.27 and 0.23 eV, and their root mean square by 3%.", "A check of the slopes at some points suggests that the interpolation makes the plasma frequency about 6% too low.", "The remaining notes are on the crystal's structure and ground state.", "The crystal's relaxation began in space group C2/m with 9 atoms in the primitive cell, and ended within 0.03 Å of the higher symmetry of space group Fmmm."]}, "run_times": {"this_property": ["r²SCAN single point with band energies, 14 runs (9 atoms, 375 k-points): from 11 s (bands at 153 k-points) to 1.9 min (bands at 1,892 k-points) on 16 vCPUs, summing to 6.9 min.", "BoltzTraP2, band interpolation and Boltzmann transport, 3 runs (9 atoms): from 13 s (9 bands, 153 irreducible k-points) to 22 s (10 bands, 1,092 irreducible k-points) on 4 vCPUs (AMD EPYC), summing to 55 s.", "BoltzTraP2, band interpolation and Boltzmann transport, 2 runs (9 atoms, 10 bands): 40 s (3,274 irreducible k-points) and 4.5 min (9,458 irreducible k-points) on 32 vCPUs (AMD EPYC).", "Together these used 4.7 vCPU-hours."]}}